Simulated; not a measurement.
{"series": "N replaced by 3 Cl, on bare β-Mo₂N(001)", "what_changes": "the coverage", "about": "These values are gathered from the members' own records, and the series may have further members that aren't given here. A pair of members is compared in the methods that have both. The methods disagree on it if two put it in opposite orders, each by more than any stated margin, and it's otherwise too close to tell if one is within that margin. Signs are counted likewise. A percentage is null where the mean size is within the margin. Agreement between methods doesn't show that they're right.", "quantities": [{"quantity": "the mean energy of N(surface) + 3 HCl(g) → 3 Cl(surface) + NH₃(g), in eV", "methods_and_checks": ["r²SCAN+rVV10, on the lowest structures that a search on learned potentials and DFT's relaxations found. A mean or a change counts from the starting surface. RPBE and rev-vdW-DF2 are single points on the r²SCAN+rVV10 structures and lattice, and of those only rev-vdW-DF2 has dispersion. The cell keeps the untreated lattice, so a modified layer can be strained. Energies have no zero-point, thermal or spin–orbit terms, and none is a barrier. These values haven't been checked against measurements. "], "members": [{"member": "0.7 per nm², or 1/8 for each (1×1) cell of the unreconstructed face", "note": "The added atoms lie on the surface, and break none of its back bonds. Its own record lists a doubt.", "r²SCAN+rVV10": -6.07, "RPBE": -4.27, "rev-vdW-DF2": -5.24}, {"member": "2.8 per nm², or 1/2 for each (1×1) cell of the unreconstructed face", "note": "The added atoms lie on the surface, and break none of its back bonds. Its own record lists a doubt.", "r²SCAN+rVV10": -4.56, "RPBE": -2.72, "rev-vdW-DF2": -4.01}, {"member": "5.5 per nm², or 1 for each (1×1) cell of the unreconstructed face", "note": "Back bonds broken in the cell, besides those of the atoms that were exchanged: 6. Added atoms that lie beneath a neighbour: 5. Atoms other than H, N, O, S and halogens that lie over 1.2 Å from the starting places that they best match: 4 Mo (up to 4.3 Å; 4 lifted by over 1.5 Å, and at most 4.3). New bonds among the surface's own atoms: 5 Mo–Mo. Its own record lists a doubt.", "r²SCAN+rVV10": -2.6, "RPBE": -1.05, "rev-vdW-DF2": -2.06}], "agreement": {"margin": 0.03, "all methods": {"on_each_member's_sign": {"agree": 3, "disagree": 0}, "on_each_pair's_order": {"agree": 3, "disagree": 0}}, "RPBE against r²SCAN+rVV10": {"on_each_member's_sign": {"agree": 3, "disagree": 0}, "on_each_pair's_order": {"agree": 3, "disagree": 0}, "mean_difference": 1.73, "mean_absolute_difference_as_percent_of_the_mean_size": 39.2, "mean_absolute_difference_in_changes_between_members_as_percent_of_their_mean_size": 8.4}, "rev-vdW-DF2 against r²SCAN+rVV10": {"on_each_member's_sign": {"agree": 3, "disagree": 0}, "on_each_pair's_order": {"agree": 3, "disagree": 0}, "mean_difference": 0.64, "mean_absolute_difference_as_percent_of_the_mean_size": 14.5, "mean_absolute_difference_in_changes_between_members_as_percent_of_their_mean_size": 8.4}}}, {"quantity": "the change of the work function, in eV", "methods_and_checks": [{"for": ["0.7 per nm², or 1/8 for each (1×1) cell of the unreconstructed face", "2.8 per nm², or 1/2 for each (1×1) cell of the unreconstructed face"], "about": "r²SCAN+rVV10, on the lowest structures that a search on learned potentials and DFT's relaxations found. A mean or a change counts from the starting surface. RPBE and rev-vdW-DF2 are single points on the r²SCAN+rVV10 structures and lattice, and of those only rev-vdW-DF2 has dispersion. The cell keeps the untreated lattice, so a modified layer can be strained. Energies have no zero-point, thermal or spin–orbit terms, and none is a barrier. These values haven't been checked against measurements. "}, {"for": ["5.5 per nm², or 1 for each (1×1) cell of the unreconstructed face"], "about": "r²SCAN+rVV10, on the lowest structures that a search on learned potentials and DFT's relaxations found. A mean or a change counts from the starting surface. RPBE and rev-vdW-DF2 are single points on the r²SCAN+rVV10 structures and lattice, and of those only rev-vdW-DF2 has dispersion. The cell keeps the untreated lattice, so a modified layer can be strained. Energies have no zero-point, thermal or spin–orbit terms, and none is a barrier. These values haven't been checked against measurements. A rebuilt layer's shift of levels depends on the structure that its search ended in, which all the methods share. In 76 such layers a second search moved it by a mean 22% (0.24 eV) in r²SCAN+rVV10, and by up to 2 eV, with a change of sign. It moved 78 plain overlayers' shifts by a mean 4%, and seven of those by 0.05 to 0.5 eV."}], "members": [{"member": "0.7 per nm², or 1/8 for each (1×1) cell of the unreconstructed face", "note": "Its own record lists a doubt.", "r²SCAN+rVV10": 0.5, "RPBE": 0.49, "rev-vdW-DF2": 0.4}, {"member": "2.8 per nm², or 1/2 for each (1×1) cell of the unreconstructed face", "note": "Its own record lists a doubt.", "r²SCAN+rVV10": 1.17, "RPBE": 1.12, "rev-vdW-DF2": 0.92}, {"member": "5.5 per nm², or 1 for each (1×1) cell of the unreconstructed face", "note": "Its own record lists a doubt.", "r²SCAN+rVV10": 1.88, "RPBE": 1.76, "rev-vdW-DF2": 1.51}], "agreement": {"margin": 0.03, "all methods": {"on_each_member's_sign": {"agree": 3, "disagree": 0}, "on_each_pair's_order": {"agree": 3, "disagree": 0}}, "RPBE against r²SCAN+rVV10": {"on_each_member's_sign": {"agree": 3, "disagree": 0}, "on_each_pair's_order": {"agree": 3, "disagree": 0}, "mean_difference": -0.06, "mean_absolute_difference_as_percent_of_the_mean_size": 5.1, "mean_absolute_difference_in_changes_between_members_as_percent_of_their_mean_size": 8.0}, "rev-vdW-DF2 against r²SCAN+rVV10": {"on_each_member's_sign": {"agree": 3, "disagree": 0}, "on_each_pair's_order": {"agree": 3, "disagree": 0}, "mean_difference": -0.24, "mean_absolute_difference_as_percent_of_the_mean_size": 20.3, "mean_absolute_difference_in_changes_between_members_as_percent_of_their_mean_size": 19.6}}}, {"quantity": "the energy to take off Mo(g), in eV", "methods_and_checks": ["r²SCAN+rVV10. Each value is one local removal from the lowest structure that a search found, with ligands from within 5 Å. What stays behind was only relaxed, so a value is an upper bound, and can jump by several eV between members with the atom that was within reach and how well its hole heals. All the methods share those structures, so their agreement doesn't make such a jump a trend in etching. None has been checked against a measurement. RPBE and rev-vdW-DF2 are single points on the r²SCAN+rVV10 structures and lattice, and of those only rev-vdW-DF2 has dispersion. The cell keeps the untreated lattice, so a modified layer can be strained. Energies have no zero-point, thermal or spin–orbit terms, and none is a barrier."], "members": [{"member": "0.7 per nm², or 1/8 for each (1×1) cell of the unreconstructed face", "note": "Bonds cut: 3 Mo–N and 1 Mo–Cl. Its own record lists a doubt.", "r²SCAN+rVV10": 6.58, "RPBE": 6.06, "rev-vdW-DF2": 7.45}, {"member": "2.8 per nm², or 1/2 for each (1×1) cell of the unreconstructed face", "note": "Bonds cut: 2 Mo–N, 1 Mo–Mo and 2 Mo–Cl. Its own record lists a doubt.", "r²SCAN+rVV10": 6.25, "RPBE": 5.7, "rev-vdW-DF2": 7.11}], "agreement": {"margin": 0.03, "all methods": {"on_each_member's_sign": {"agree": 2, "disagree": 0}, "on_each_pair's_order": {"agree": 1, "disagree": 0}}, "RPBE against r²SCAN+rVV10": {"on_each_member's_sign": {"agree": 2, "disagree": 0}, "on_each_pair's_order": {"agree": 1, "disagree": 0}, "mean_difference": -0.535, "mean_absolute_difference_as_percent_of_the_mean_size": 8.3, "mean_absolute_difference_in_changes_between_members_as_percent_of_their_mean_size": 9.1}, "rev-vdW-DF2 against r²SCAN+rVV10": {"on_each_member's_sign": {"agree": 2, "disagree": 0}, "on_each_pair's_order": {"agree": 1, "disagree": 0}, "mean_difference": 0.865, "mean_absolute_difference_as_percent_of_the_mean_size": 13.5, "mean_absolute_difference_in_changes_between_members_as_percent_of_their_mean_size": 3.0}}}, {"quantity": "the energy to take off MoCl₅(g), in eV", "methods_and_checks": ["r²SCAN+rVV10. Each value is one local removal from the lowest structure that a search found, with ligands from within 5 Å. What stays behind was only relaxed, so a value is an upper bound, and can jump by several eV between members with the atom that was within reach and how well its hole heals. All the methods share those structures, so their agreement doesn't make such a jump a trend in etching. None has been checked against a measurement. RPBE and rev-vdW-DF2 are single points on the r²SCAN+rVV10 structures and lattice, and of those only rev-vdW-DF2 has dispersion. The cell keeps the untreated lattice, so a modified layer can be strained. Energies have no zero-point, thermal or spin–orbit terms, and none is a barrier."], "members": [{"member": "2.8 per nm², or 1/2 for each (1×1) cell of the unreconstructed face", "note": "Bonds cut: 2 Mo–N and 12 Mo–Cl. It had 2 of its 5 ligands, but by the net change it left 1 of those behind, and took 4 from other atoms. Its own record lists a doubt.", "r²SCAN+rVV10": 8.13, "RPBE": 3.99, "rev-vdW-DF2": 7.72}, {"member": "5.5 per nm², or 1 for each (1×1) cell of the unreconstructed face", "note": "Bonds cut: 6 Mo–Cl and 1 Mo–Mo. It had 4 of its 5 ligands, but by the net change it left 1 of those behind, and took 2 from other atoms. Its own record lists a doubt.", "r²SCAN+rVV10": 2.33, "RPBE": -0.41, "rev-vdW-DF2": 1.73}], "agreement": {"margin": 0.03, "all methods": {"on_each_member's_sign": {"agree": 1, "disagree": 1}, "on_each_pair's_order": {"agree": 1, "disagree": 0}}, "RPBE against r²SCAN+rVV10": {"on_each_member's_sign": {"agree": 1, "disagree": 1}, "on_each_pair's_order": {"agree": 1, "disagree": 0}, "mean_difference": -3.44, "mean_absolute_difference_as_percent_of_the_mean_size": 65.8, "mean_absolute_difference_in_changes_between_members_as_percent_of_their_mean_size": 24.1}, "rev-vdW-DF2 against r²SCAN+rVV10": {"on_each_member's_sign": {"agree": 2, "disagree": 0}, "on_each_pair's_order": {"agree": 1, "disagree": 0}, "mean_difference": -0.505, "mean_absolute_difference_as_percent_of_the_mean_size": 9.7, "mean_absolute_difference_in_changes_between_members_as_percent_of_their_mean_size": 3.3}}}]}